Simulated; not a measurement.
{"formula": "Ag2BiSbTe4", "space_group": "I-4m2", "property": "electric field gradients and quadrupole couplings", "method": {"name": "r²SCAN+rVV10", "program": "dft", "known_error": "In our tests on 74 crystals, 83 quadrupole couplings of various elements lay typically 10% from the measured ones, and within 25% four times in five, though small ones can be far off."}, "notes": ["Spin–orbit coupling is left out, which can move the gradients at and beside Bi, Sb and Te. In our tests it moved some heavy elements' by next to nothing, and Bi's in Bi₂Se₃ by over half.", "The remaining notes are on the crystal's structure and ground state.", "r²SCAN+rVV10 puts Cu's and Ag's filled d levels too high, so such a compound's gap is typically 0.6 to 1.1 eV too narrow, and can close."], "caution": "Some of these results are doubtful; see the notes after them.", "values": {"sites": null}, "structure": {"cell": {"a": 6.103, "c": 12.244}, "sites": [["Ag", "2a", 0, 0, 0], ["Ag", "2c", 0, 0.5, 0.25], ["Bi", "2b", 0, 0, 0.5], ["Sb", "2d", 0, 0.5, 0.75], ["Te", "4e", 0, 0, 0.2442], ["Te", "4f", 0, 0.5, 0.0007]], "relaxed_in": "r²SCAN+rVV10", "starting_structure": "a calculated one from the Alexandria database"}, "ground_state": {"method": "r²SCAN+rVV10", "program": "dft", "energy_above_hull_meV_per_atom": 57, "magnetic_order": "none"}, "notes_on_the_results": {"notes": ["The gradients are for atoms at rest. Vzz is the tensor's principal value of largest size, in 10²¹ V/m², and η its asymmetry. C_Q is the size of eQVzz/h, for ²⁰⁹Bi, which has spin 9/2 and Q = −422 mb (arXiv:2503.19488). A site's number counts its element's sites in the structure's order. None is given as a value, since a gradient at Bi didn't settle.", "The gradient at Bi didn't settle, since its Vzz of about +2.78 changes by 1.31 on a coarser mesh of k-points.", "Vzz at other sites: Ag1 +0.15, Ag2 +1.76, Sb +7.10, Te1 +29.5, Te2 −19.1 (with η = 1.00, so of unsure sign). Vzz at Ag1 is unsure, since it changes much with the k-points.", "At another element's site that isn't called unsure, a coarser mesh of k-points may change the gradient by up to a quarter, or by 0.04 × 10²¹ V/m² where it is small."]}, "run_times": {"this_property": ["r²SCAN+rVV10 single point with electric field gradients, 2 runs (8 atoms, 800 eV cutoff): 60 s (864 k-points) and 64 s (2,025 k-points) on 16 vCPUs."]}}